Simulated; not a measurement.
{"formula": "K2HfBr4Cl2", "space_group": "C2/m", "property": "refractive index and optical absorption", "method": {"name": "r²SCAN+rVV10 by independent particles, moved to HSE06's gap, without excitons, local fields, phonons or spin–orbit coupling", "program": "dft", "known_error": "In our tests on 54 crystals with direct gaps over 1.2 eV, it missed the refractive index measured below the gap by 3% on average, while Abbe numbers were about a quarter too high, and absorption near the edge was often only half the measured."}, "notes": ["The onsets rest on HSE06's gap, which is too narrow in such halides, and leave out excitons, which lower a real edge and so take back part of that error. In our tests on five, that gap lay from 1.5 eV under the measured edge of absorption to 0.3 above it.", "The remaining notes are on the crystal's structure and ground state.", "The gap of a halide in r²SCAN+rVV10 is typically 25 to 35% too narrow, by our tests."], "caution": "Some of these results are doubtful; see the notes after them.", "values": {"refractive_index_at_long_wavelengths": 1.84, "electronic_permittivity": 3.39, "refractive_index_at_589_nm": 1.89, "refractive_index_at_589_nm_by_polarisation": {"at 27° from a": 1.85, "at 10° from c": 1.91, "along b": 1.91}, "birefringence_at_long_wavelengths": 0.045, "birefringence_at_589_nm": 0.055, "abbe_number": 24, "onset_of_direct_absorption_at_1_per_μm_eV": 4.58, "onset_above_band_gap_eV": 0.2, "onset_of_direct_absorption_at_10_per_μm_eV": 4.72, "direct_absorption_at_589_nm_per_μm": 0, "efficiency_of_an_ideal_solar_cell_0.5_μm_thick_by_direct_absorption_percent": 0.0}, "structure": {"cell": {"a": 12.376, "b": 7.379, "c": 7.495, "beta": 127.69}, "sites": [["K", "4i", 0.2481, 0, 0.7659], ["Hf", "2a", 0, 0, 0], ["Br", "8j", 0.0357, 0.249, 0.2795], ["Cl", "4i", 0.2438, 0, 0.182]], "relaxed_in": "r²SCAN+rVV10", "starting_structure": "a calculated one from the Alexandria database"}, "ground_state": {"method": "r²SCAN+rVV10", "program": "dft", "energy_above_hull_meV_per_atom": 6, "magnetic_order": "none"}, "notes_on_the_results": {"notes": ["Every transition is moved up by 0.77 eV, which makes the least direct gap 4.38 eV, as in HSE06. That is also its band gap.", "The transition across r²SCAN+rVV10's least direct gap, at Γ, is forbidden or nearly so: its Kane energy 2|p|²/m is under 0.01 eV. The first transition at that point whose mean Kane energy is 1 eV or more lies 0.22 eV higher.", "Some polarisation reaches 1 per μm at 4.55 eV, and at 4.83 eV all of them do, a spread of 0.28 eV. The first polarisation lies along b and the last nearly perpendicular to the bc plane, 90° apart.", "Up to 11 eV, the mean ε₂, smoothed by 0.1 eV, has peaks of 4.1 at 5.3 eV and 4.9 at 9.4 eV.", "Spin–orbit coupling, which is left out, narrows the least direct gap by 0.06 eV, and may move the onsets by as much."]}, "run_times": {"this_property": ["HSE06 single point with band energies (9 atoms, 3×3×3 k-mesh, bands at 5 k-points): 10 s on 16 vCPUs (Intel Xeon).", "r²SCAN+rVV10 single point with independent-particle optics (9 atoms, 4×4×4 k-mesh, 96 bands, k·p interpolation between the k-points): 63 s on 4 vCPUs (Intel Xeon).", "r²SCAN+rVV10 single point with independent-particle optics (9 atoms, 4×4×4 k-mesh, 1 k-point for the optics, 29 empty bands): 38 s on 4 vCPUs (Intel Xeon).", "Together these used 9.4 vCPU-minutes."]}}